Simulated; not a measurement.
{"formula": "La6Ni2Al", "space_group": "Immm", "property": "electric field gradients and quadrupole couplings", "method": {"name": "r²SCAN", "program": "our DFT code", "known_error": "In our tests on 74 crystals, 83 quadrupole couplings of various elements lay typically 10% from the measured ones, and within 25% four times in five, though small ones can be far off."}, "notes": ["The gradients are for atoms at rest. Vzz is the tensor's principal value of largest size. A coupling is the size of eQVzz/h, for the isotope's tabulated quadrupole moment Q (Stone, IAEA, INDC(NDS)-0833, 2021). A site's number counts its element's sites in the structure's order."], "caution": "Some of these results are doubtful; see the notes after them.", "values": {"sites": {"La1": {"Vzz_1e21_V_per_m2": -10.6, "asymmetry": 0.46, "isotope": "139La", "quadrupole_coupling_size_MHz": 52.9, "highest_NQR_line_MHz": 11.1}, "La2": {"Vzz_1e21_V_per_m2": 3.55, "asymmetry": 0.48, "isotope": "139La", "quadrupole_coupling_size_MHz": 17.7, "highest_NQR_line_MHz": 3.7}, "La3": {"Vzz_1e21_V_per_m2": -8.13, "asymmetry": 0.12, "isotope": "139La", "quadrupole_coupling_size_MHz": 40.5, "highest_NQR_line_MHz": 8.66}, "Ni1": {"Vzz_1e21_V_per_m2": 13.4, "asymmetry": 0.35, "isotope": "61Ni", "quadrupole_coupling_size_MHz": 52.5, "highest_NQR_line_MHz": 26.8}, "Ni2": {"Vzz_1e21_V_per_m2": -7.33, "asymmetry": 0.46, "isotope": "61Ni", "quadrupole_coupling_size_MHz": 28.7, "highest_NQR_line_MHz": 14.9}, "Al1": {"Vzz_1e21_V_per_m2": 0.87, "asymmetry": 0.08, "Vzz_axis": "along b", "isotope": "27Al", "quadrupole_coupling_size_MHz": 3.07, "highest_NQR_line_MHz": 0.919}, "Al2": {"Vzz_1e21_V_per_m2": 0.93, "asymmetry": 0.64, "Vzz_axis": "along c", "isotope": "27Al", "quadrupole_coupling_size_MHz": 3.31, "highest_NQR_line_MHz": 0.929}}}, "structure": {"cell": {"a": 9.487, "b": 10.358, "c": 10.634}, "sites": [["La", "8l", 0, 0.306, 0.2286], ["La", "8m", 0.1869, 0, 0.1647], ["La", "8n", 0.2977, 0.3301, 0], ["Ni", "4g", 0, 0.2228, 0], ["Ni", "4i", 0, 0, 0.3621], ["Al", "2b", 0, 0.5, 0.5], ["Al", "2d", 0.5, 0, 0.5]], "relaxed_in": "r²SCAN", "starting_structure": "a calculated one from the Alexandria database"}, "ground_state": {"method": "r²SCAN", "program": "our DFT code", "energy_above_hull_meV_per_atom": 10, "magnetic_order": "none"}, "notes_on_the_results": {"notes": ["By Löwdin's projections, Al1's p orbital along the axis of Vzz holds 0.83 electrons, and the two across it 0.80 each on average; Al2's p orbital along the axis of Vzz holds 0.73 electrons, and the two across it 0.77 each on average. These counts move charge from anions to cations, so they compare only between sites with like neighbours, and to about 0.03 electron. In our tests an imbalance of under 0.2 electron followed the gradient poorly.", "The gradient at Ni1 and Ni2 is less sure than the known error says. In our repeats of gradients over 0.3 × 10²¹ V/m² that passed our other checks, our DFT code's and VASP's sizes differed by over a quarter at 17 of 48 sites of Ni and 12 of 44 of Ir, against 4% of all others.", "At La1, La2, La3, Ni1 and Ni2, a coarser mesh of k-points may change the gradient by up to a quarter, or by 0.04 × 10²¹ V/m² where it is small."]}, "run_times": {"this_property": ["Our DFT code, r²SCAN single point with electric field gradients, 2 runs (18 atoms): 13 s (192 k-points) and 60 s (360 k-points) on 16 vCPUs.", "Our DFT code, r²SCAN single point (18 atoms, 192 k-points): 77 s on 16 vCPUs (Intel Xeon).", "Together these used 40 vCPU-minutes."]}}